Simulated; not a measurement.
{"material": "amorphous La₀.₇Al₀.₃O₁.₅ on 4H-SiC", "family": "amorphous insulators on GaN and silicon carbide", "design": {"channel": "4H-SiC", "host": "La", "guest": "Al", "share": 0.3, "nitrogen": 0}, "what": "one cell of amorphous La₀.₇Al₀.₃O₁.₅", "formula": "Al12La28O60", "method": "Quenched from the melt with the learned potential PET-MAD, which also gave the vibrations, and relaxed with its cell in r²SCAN (our DFT code). The gap with vibrations is from one snapshot, so its difference from the gap at rest is noisy. A gap is at Γ. It passes over one filled level for every 20 anions, and up to as many empty ones that are spread over fewer than ten atoms. The optical permittivity is from r²SCAN in VASP.", "check_against_measurements": {"summary": "Barriers for holes were compared with 18 photoemission values from three groups, mostly of simple oxides on GaN. A change of insulator within one group's values was 0.63 eV off, against 1.03 eV for predicting no change, but among the metal oxides alone it was hardly better than predicting no change. Barriers for electrons failed the same check (1.6 eV off, no better than no change), and oxynitrides, the interface's own dipole and the other properties are unchecked.", "properties": {"barrier for holes": {"bar": "missed, with an error in a change of 0.63 eV, where 0.5 was allowed and predicting no change gives 1.03", "least_change_taken_as_resolved": "0.65 eV"}}, "failed": {"barrier for electrons": "an error in a change of 1.63 eV, against a bar of 0.50 and 1.60 for predicting no change"}}, "known_limit": "Against 12 measured cases on GaN and SiC, ten of this method's conduction edges were within about 0.8 eV, as often high as low. MgO's was about 3 eV too low, and that of an oxide of Al and Ti 1.5 eV too high. So a change in the barrier for electrons between insulators was no better than predicting none.", "caveats": ["By our own rule, a cell is partly crystallised if its cations' strongest Bragg peak is over half a perfect crystal's. Glassy ones have 0.15 to 0.4 of it, and some lie between.", "The hybrid's gaps of these glasses can miss those of real films by about 2 eV either way. Silica's is 9.9 eV against a measured 8.9 (Afanas'ev and Stesmans, 2000), and MgO's barriers on GaN are 2.3 eV for holes and 0.1 for electrons, against a measured 1.2 and 2.8 (Supardan and colleagues, 2019)."], "quench_ps": 13.8, "partly_crystallised": false, "density_g_cm3": 5.592, "optical_permittivity_zz": 3.9, "gap_ev": {"r2scan": 4.242, "hse06": 5.269, "dielectric_dependent_pbe0": 6.067, "dielectric_dependent_pbe0_with_vibrations": 5.41}, "cations": {"Al": {"anions_around": 4.083, "median_bond_angstrom": 1.768}, "La": {"anions_around": 6.857, "median_bond_angstrom": 2.497}}, "largest_force_left_ev_angstrom": 0.041, "structure_from_learned_potential": {"lattice_angstrom": [[11.582, 0.0, 0.0], [0.0, 11.582, 0.0], [0.0, 0.0, 11.582]], "sites_fractional": [["O", 0.8549, 0.9796, 0.0867], ["Al", 0.7048, 0.4432, 0.4449], ["La", 0.7929, 0.6731, 0.2145], ["O", 0.3779, 0.7677, 0.1402], ["Al", 0.3772, 0.8719, 0.024], ["O", 0.6747, 0.1558, 0.055], ["La", 0.4383, 0.2373, 0.6606], ["Al", 0.5142, 0.0037, 0.4383], ["O", 0.9289, 0.8434, 0.8518], ["La", 0.7555, 0.29, 0.6955], ["La", 0.3189, 0.3967, 0.1265], ["O", 0.6452, 0.9593, 0.5125], ["O", 0.285, 0.2196, 0.9866], ["O", 0.2296, 0.1995, 0.6985], ["O", 0.0083, 0.4871, 0.4697], ["La", 0.9819, 0.1156, 0.2349], ["O", 0.419, 0.8989, 0.3838], ["O", 0.6008, 0.5555, 0.8605], ["La", 0.0787, 0.7188, 0.7824], ["O", 0.7921, 0.5498, 0.3714], ["O", 0.2012, 0.1889, 0.2051], ["La", 0.5009, 0.6297, 0.0325], ["O", 0.8394, 0.3228, 0.9041], ["O", 0.4266, 0.0843, 0.8048], ["O", 0.8792, 0.2769, 0.1848], ["O", 0.0587, 0.715, 0.577], ["O", 0.245, 0.3899, 0.5572], ["O", 0.4059, 0.4354, 0.779], ["O", 0.5105, 0.3831, 0.0126], ["La", 0.7348, 0.1569, 0.4212], ["La", 0.0155, 0.8622, 0.3974], ["La", 0.7669, 0.6968, 0.8737], ["O", 0.4294, 0.7984, 0.9033], ["O", 0.0038, 0.0889, 0.7773], ["O", 0.0619, 0.0002, 0.5621], ["O", 0.8571, 0.0139, 0.3396], ["La", 0.987, 0.4373, 0.2482], ["O", 0.7131, 0.4879, 0.6046], ["La", 0.5632, 0.9543, 0.7145], ["La", 0.4718, 0.7065, 0.3478], ["O", 0.0578, 0.113, 0.0161], ["O", 0.2407, 0.0596, 0.4072], ["O", 0.4348, 0.052, 0.5604], ["La", 0.2021, 0.0648, 0.8469], ["Al", 0.1536, 0.219, 0.0633], ["O", 0.8202, 0.3385, 0.4827], ["La", 0.1931, 0.5873, 0.4816], ["La", 0.9832, 0.46, 0.9312], ["Al", 0.0111, 0.1282, 0.6301], ["O", 0.3783, 0.6384, 0.5003], ["La", 0.5297, 0.6028, 0.6276], ["La", 0.6634, 0.9724, 0.1636], ["O", 0.0706, 0.6716, 0.9876], ["La", 0.8692, 0.6135, 0.5629], ["O", 0.6704, 0.8176, 0.3009], ["O", 0.494, 0.5313, 0.2156], ["La", 0.0166, 0.8746, 0.046], ["La", 0.1813, 0.6849, 0.1677], ["O", 0.4646, 0.9862, 0.0736], ["O", 0.2804, 0.6452, 0.7675], ["O", 0.2263, 0.8776, 0.7568], ["O", 0.399, 0.3278, 0.3005], ["La", 0.4902, 0.1668, 0.9703], ["Al", 0.5312, 0.4198, 0.8648], ["O", 0.6175, 0.22, 0.5763], ["O", 0.8624, 0.1302, 0.5902], ["Al", 0.6997, 0.8301, 0.4508], ["O", 0.857, 0.5092, 0.0962], ["La", 0.2398, 0.2523, 0.3996], ["Al", 0.2863, 0.5102, 0.8371], ["La", 0.2894, 0.9886, 0.2337], ["Al", 0.5178, 0.4172, 0.3196], ["Al", 0.3439, 0.7821, 0.7789], ["La", 0.7179, 0.3491, 0.1043], ["O", 0.1879, 0.5114, 0.2633], ["O", 0.6152, 0.7147, 0.4967], ["O", 0.675, 0.7336, 0.0557], ["O", 0.2331, 0.9179, 0.0174], ["Al", 0.1689, 0.3364, 0.6766], ["O", 0.5728, 0.0752, 0.3191], ["O", 0.0945, 0.9441, 0.2224], ["La", 0.8573, 0.1213, 0.9358], ["O", 0.103, 0.3635, 0.0737], ["O", 0.8422, 0.807, 0.4954], ["O", 0.0348, 0.2717, 0.3762], ["O", 0.6574, 0.3531, 0.3096], ["Al", 0.9701, 0.3432, 0.4928], ["O", 0.3104, 0.5406, 0.986], ["O", 0.7048, 0.7992, 0.7278], ["O", 0.1577, 0.4354, 0.7938], ["O", 0.7336, 0.0541, 0.7901], ["La", 0.8578, 0.9385, 0.6801], ["O", 0.582, 0.2904, 0.8066], ["O", 0.0301, 0.2862, 0.622], ["La", 0.274, 0.9181, 0.5438], ["O", 0.9809, 0.7306, 0.2249], ["O", 0.4334, 0.8104, 0.663], ["O", 0.2019, 0.7665, 0.3625], ["O", 0.9148, 0.5895, 0.7777], ["O", 0.5505, 0.4805, 0.4519]]}, "structure_after_r2scan": {"lattice_angstrom": [[11.256, 0.071, 0.241], [0.071, 11.585, 0.109], [0.241, 0.109, 11.785]], "sites_fractional": [["O", 0.8701, 0.9622, 0.0626], ["Al", 0.6853, 0.4344, 0.4718], ["La", 0.7911, 0.6417, 0.2316], ["O", 0.3872, 0.7715, 0.1301], ["Al", 0.4068, 0.8746, 0.0128], ["O", 0.687, 0.1512, 0.0514], ["La", 0.4363, 0.2674, 0.6471], ["Al", 0.5041, 0.0284, 0.4129], ["O", 0.9371, 0.8335, 0.8174], ["La", 0.7585, 0.2757, 0.6992], ["La", 0.3328, 0.3811, 0.1329], ["O", 0.6262, 0.9646, 0.4904], ["O", 0.305, 0.2106, 0.0141], ["O", 0.2463, 0.2567, 0.7598], ["O", 0.0064, 0.5347, 0.5527], ["La", 0.9857, 0.0644, 0.2108], ["O", 0.4108, 0.9149, 0.3711], ["O", 0.6108, 0.5628, 0.8747], ["La", 0.0801, 0.6917, 0.7424], ["O", 0.7586, 0.5532, 0.403], ["O", 0.1573, 0.2093, 0.213], ["La", 0.5129, 0.6206, 0.0456], ["O", 0.8424, 0.3137, 0.8937], ["O", 0.4312, 0.0896, 0.7847], ["O", 0.8703, 0.2376, 0.2317], ["O", 0.0698, 0.8139, 0.5726], ["O", 0.255, 0.3855, 0.5658], ["O", 0.4129, 0.453, 0.7904], ["O", 0.5253, 0.3813, 0.0162], ["La", 0.7532, 0.157, 0.4147], ["La", 0.018, 0.8186, 0.3736], ["La", 0.762, 0.7247, 0.8767], ["O", 0.4507, 0.8004, 0.8917], ["O", 0.0095, 0.0824, 0.7724], ["O", 0.1641, 0.1033, 0.5858], ["O", 0.8427, 0.9895, 0.3191], ["La", 0.0054, 0.3966, 0.2334], ["O", 0.6781, 0.4781, 0.6246], ["La", 0.5728, 0.9719, 0.6898], ["La", 0.4539, 0.7131, 0.3489], ["O", 0.0688, 0.1132, 0.0073], ["O", 0.1467, 0.0004, 0.3664], ["O", 0.3998, 0.1033, 0.5016], ["La", 0.2212, 0.0814, 0.8367], ["Al", 0.1551, 0.2206, 0.0617], ["O", 0.825, 0.3506, 0.5046], ["La", 0.1927, 0.5444, 0.4394], ["La", 0.9617, 0.4623, 0.9276], ["Al", 0.0289, 0.1546, 0.6414], ["O", 0.3453, 0.6452, 0.506], ["La", 0.4851, 0.6072, 0.6348], ["La", 0.6793, 0.9603, 0.1652], ["O", 0.0622, 0.6774, 0.9697], ["La", 0.8089, 0.6268, 0.5882], ["O", 0.6571, 0.8005, 0.3006], ["O", 0.4985, 0.5219, 0.2369], ["La", 0.0532, 0.8796, 0.9742], ["La", 0.1729, 0.6646, 0.1411], ["O", 0.5033, 0.9787, 0.0566], ["O", 0.297, 0.6577, 0.7757], ["O", 0.2032, 0.8751, 0.7839], ["O", 0.3853, 0.3179, 0.3161], ["La", 0.5073, 0.1596, 0.9549], ["Al", 0.5436, 0.4265, 0.8684], ["O", 0.6249, 0.1953, 0.5834], ["O", 0.8997, 0.123, 0.5697], ["Al", 0.6844, 0.8291, 0.4439], ["O", 0.8467, 0.4749, 0.1149], ["La", 0.2281, 0.2096, 0.4127], ["Al", 0.2888, 0.5259, 0.8529], ["La", 0.2743, 0.9428, 0.2212], ["Al", 0.5037, 0.4071, 0.3439], ["Al", 0.3411, 0.8014, 0.7885], ["La", 0.7077, 0.324, 0.1376], ["O", 0.2001, 0.4935, 0.2437], ["O", 0.5956, 0.7188, 0.5084], ["O", 0.6858, 0.7221, 0.0677], ["O", 0.265, 0.9371, 0.0058], ["Al", 0.1694, 0.3657, 0.6931], ["O", 0.5896, 0.0912, 0.3017], ["O", 0.0863, 0.8694, 0.1725], ["La", 0.8606, 0.1149, 0.926], ["O", 0.1005, 0.3634, 0.0499], ["O", 0.8319, 0.8041, 0.4829], ["O", 0.0669, 0.3473, 0.4151], ["O", 0.6515, 0.3466, 0.3404], ["Al", 0.9726, 0.3885, 0.528], ["O", 0.3102, 0.5444, 0.9994], ["O", 0.7155, 0.8078, 0.7087], ["O", 0.1517, 0.4779, 0.7951], ["O", 0.7379, 0.0596, 0.7798], ["La", 0.8826, 0.9336, 0.6579], ["O", 0.5811, 0.2958, 0.8037], ["O", 0.0243, 0.3114, 0.653], ["La", 0.2541, 0.9213, 0.545], ["O", 0.9918, 0.6418, 0.2682], ["O", 0.4126, 0.8433, 0.66], ["O", 0.2248, 0.7455, 0.3276], ["O", 0.8933, 0.5947, 0.7844], ["O", 0.5175, 0.4528, 0.483]]}, "run_times": ["r²SCAN and HSE06 on the channel's crystal in our DFT code (8 atoms): 8 s on 16 vCPUs (Intel Xeon).", "melt, quench and vibrations of the glass with PET-MAD, 6 runs (100 atoms): 1,392 to 1,941 s each on 4 vCPUs (AMD EPYC).", "r²SCAN relaxation of the glass in our DFT code, 6 runs (100 atoms): 110 to 1,092 s each on 16 vCPUs (AMD EPYC, Intel Xeon).", "levels of the glass in our DFT code, once with HSE06 and twice with dielectric-dependent PBE0, 6 runs (100 atoms): 223 to 820 s each on 16 vCPUs (AMD EPYC, Intel Xeon).", "melt and quench of the insulator on the channel with PET-MAD, 10 runs (270 atoms): 967 to 1,431 s each on 16 vCPUs (AMD EPYC).", "r²SCAN relaxation of the stack in our DFT code, 10 runs (366 atoms): 293 to 808 s each on 16 vCPUs (AMD EPYC, Intel Xeon)."]}